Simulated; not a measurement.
{"step": "Al(acac)(CH3)2* → Al(CH3)2* + acac*", "abbreviations": {"acac": "acetylacetonate, C5H7O2"}, "face": "Ru(10-15)", "about": "Part of a network of reactions for the thermal atomic layer deposition of Ru on itself. The slab was cut from the crystal at rev-vdW-DF2's lattice (a = 2.711, c = 4.276 Å), and is 7.2 Å thick, with its lowest 50% of atoms held. It has narrow (0001) terraces, between steps of both close-packed sorts. In rev-vdW-DF2's tests of this slab with Cl, CO and an adatom, a finer k-mesh than the energies' moved an energy of adsorption by up to 0.01 eV (0.6%), a wider cell (where the site was the same) by 0.01 eV (0.6%), and more held layers by 0.13 eV (7.0%), where the percentages are of those energies' mean size.", "method": "Plane-wave PAW DFT in our DFT code. rev-vdW-DF2 made the structures and vibrations, from starts that learned potentials proposed, and r²SCAN+rVV10, optB88-vdW and RPBE are single points on those structures. optB88-vdW is close kin to rev-vdW-DF2, so their agreement shows little, and RPBE has no dispersion, so it binds large fragments too weakly. A star marks what is adsorbed. Each fragment is alone in its cell on a clean face, where a film that grows is crowded and rough. Energies are electronic, with no zero-point energy unless they say so. The slab is Ru100, with its lowest 50 atoms held, in a cell of 1.69 nm² by 25 Å, with a dipole correction. Its k-mesh is 2×2 shifted for structures and 2×2 shifted for energies, which are extrapolated from a Gaussian smearing of 0.2 eV. Each energy had a search for lower electronic states. rev-vdW-DF2's also tested for a magnet, and the other methods have spin only where it found one. Wavenumbers are with the slab held still, so by the reduced mass the stretch of a bond to one of its atoms is too low, by up to about half where that atom is much the lighter. Reactants and products are each at their lowest found, and apart, from runs that aren't among those timed here. Free molecules and solids were relaxed in rev-vdW-DF2 too, in cells and meshes of their own, and each method has one cutoff for them and the slab. Atoms count as bonded within 1.22 times the sum of their covalent radii plus 0.1 Å, and hollows of different stacking aren't told apart.", "search": "The learned potential PET-MAD began 32 scans, and refined the lowest, which it also tried at 24 other places. Another learned potential climbed from 32 copies of the lowest tops. DFT tried 3 of the lowest paths, and a lower one may exist. Moves between sites and conformers are taken to be faster than the step. One calculator jumped between all these structures, which is the likely cause of any warning on its trajectory's energy.", "known_errors": ["Against 15 barriers of small molecules on Ru, Rh, Ir and NiAl, derived from measurements (three are those of functionals that match molecular beams, one of them RPBE), the mean absolute error was 0.41 eV (46% of the mean size) in rev-vdW-DF2, 0.50 (55%) in r²SCAN+rVV10, 0.35 (39%) in optB88-vdW and 0.16 (18%) in RPBE. On average rev-vdW-DF2 put the 7 from the gas 0.56 eV (77%) too low, the 5 splittings on the surface 0.29 eV (31%) too low and the 3 recombinations 0.28 eV (22%) too high. In rev-vdW-DF2, 29 differences between them of over 0.2 eV (0.87 on average) were 58% off, and 86% had the right sign. So rev-vdW-DF2 missed our pass mark (0.2 eV and 25%, with differences under 50% off and 85% right in sign). RPBE met it. Trends between faces are barely tested. No measured case had a halogen, a precursor or a large ligand, or was on Mo or a silicide.", "In all 26 whole reactions that were checked against tabulated enthalpies (of metal halides, carbonyls and RuO₄), all four methods put the way from the gaseous precursor to the film too far uphill, by a mean 1.6 to 1.9 eV a molecule (47% to 57% of the mean size). Their spread doesn't show this error, and how it's shared among the steps is unknown.", "A random 162 steps were searched again on PET-MAD alone, about three times as hard and from another seed. In rev-vdW-DF2 its top was over 0.1 eV lower (about 14% of a typical barrier) in 24, and that much higher in 11. Only 10 of the lower ones were converged saddles that lead to the products, and those were at most 0.5 eV lower.", "As a test of the program alone, VASP made r²SCAN+rVV10 single points on the same structures for 1099 steps of smaller fragments without spin. Its barriers differed from our DFT code's by a mean 0.004 eV (0.6% of their mean size), and by at most 0.03."], "outcome": "On the lowest proposed path DFT couldn't converge this step's saddle, so the barrier is only an estimate, which may be too high or too low. The top is no stationary point: DFT relaxed it with its reacting coordinates held where PET-MAD's path was highest, and with springs on any other bond within the adsorbate that was about to part. ", "reaction_energy_eV": {"rev-vdW-DF2": -0.28, "r²SCAN+rVV10": -0.26, "optB88-vdW": -0.24, "RPBE": -0.67, "range": "0.43 eV, 119% of their mean size (0.04 eV without RPBE)", "signs": "agree"}, "in_rev-vdW-DF2": {"apart": {"Al(acac)(CH3)2*": "Al to 5 Ru; C to 1 Ru (×3); O to 2 Ru; O to 1 Ru", "Al(CH3)2*": "Al to 5 Ru; C to 1 Ru (×2)", "acac*": "O to 1 Ru (×2); C to 1 Ru (×2)"}, "at_the_top": {"bonds_to_the_slab_Å": {"Al1–Ru(s)": [2.63, 2.69, 2.69, 2.75, 2.91], "C6–Ru(s)": [2.15], "O15–Ru(s)": [2.14], "C16–Ru(s)": [2.21], "C18–Ru(s)": [2.29], "O23–Ru(s)": [2.0]}, "own_bonds_Å": {"Al1–C2": 1.98, "Al1–C6": 2.42, "C10–C14": 1.51, "C14–O15": 1.29, "C14–C16": 1.44, "C16–C18": 1.45, "C18–C19": 1.51, "C18–O23": 1.36}, "bader_charge_e": -0.01, "bader_charges_e": {"Al1": 1.9, "C2": -0.69, "C6": -0.44, "C10": 0.0, "C14": 0.77, "O15": -1.1, "C16": -0.15, "C18": 0.49, "C19": 0.03, "O23": -1.06}, "work_function_eV": {"clean": 4.87, "with_it": 4.43}, "d_band_centre_of_the_bonded_atoms_when_clean_eV": -1.44, "largest_move_of_a_slab_atom_Å": 0.08}}, "notes": ["Whatever has over nine atoms other than H is in a wider cell than the rest. Each energy is taken against its own cell's clean slab.", "Past the top further bonds part, to give Al(CH3)* + acac* + CH3*, so the path doesn't end at the equation's products, and any backward rate follows only from detailed balance.", "No barrier was sought between the gas and its adsorbed state.", "In RPBE the top lies below the reactants or the products, so the barrier is only the rise to the higher of those."], "run_times": ["a search for a fragment's poses with the learned potential PET-MAD (123 atoms): 1,368 s on 16 vCPUs (AMD EPYC).", "a search for a step's saddles with the learned potential PET-MAD (123 atoms): 2,254 s on 16 vCPUs (AMD EPYC).", "rev-vdW-DF2 search for a saddle and its ends in our DFT code, with the learned potential PET-MAD choosing the steps (123 atoms): 12,131 s on 16 vCPUs (Intel Xeon).", "rev-vdW-DF2 relaxation of a slab in our DFT code (100 atoms): 60 s on 16 vCPUs (AMD EPYC).", "rev-vdW-DF2 single point on a slab in our DFT code, with a search for lower electronic states, 3 runs (100 to 123 atoms): 44 to 2,661 s each on 16 vCPUs (AMD EPYC, Intel Xeon).", "r²SCAN+rVV10 single point on a slab in our DFT code, with a search for lower electronic states, 2 runs (100 to 123 atoms): 226 to 368 s each on 16 vCPUs (AMD EPYC).", "optB88-vdW single point on a slab in our DFT code, with a search for lower electronic states, 2 runs (100 to 123 atoms): 54 to 120 s each on 16 vCPUs (AMD EPYC).", "RPBE single point on a slab in our DFT code, with a search for lower electronic states, 2 runs (100 to 123 atoms): 59 to 263 s each on 16 vCPUs (Intel Xeon).", "searches for saddles and their ends with a learned potential, and not DFT (123 atoms): 36 s on one shared H100.", "rev-vdW-DF2 force constants of an adsorbate by finite differences in our DFT code, 4 runs (123 atoms): 1,403 to 5,213 s each on 16 vCPUs (AMD EPYC, Intel Xeon)."]}